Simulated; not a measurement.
{"formula": "CdBeSe2", "space_group": "Cm", "property": "elastic stiffness", "method": {"name": "r²SCAN, from the stresses under strains of about 1% with the atoms relaxed, at 0 K", "program": "dft", "known_error": "In our tests of r²SCAN on semiconductors and insulators without moments, the bulk modulus was typically 6% from the measured one (167 crystals), and the shear modulus 4%, mostly too high (57)."}, "notes": ["The constants are the independent ones, in Voigt's notation, with x along a and y in the plane of a and b.", "The first three moduli are a polycrystal's, as Hill's means of Reuss's and Voigt's bounds, and they give the sound speeds and the Debye temperature. The hydrostatic bulk modulus is a single crystal's, in the limit of zero pressure. The minimum conductivity is Cahill's estimate of what vibrations alone would carry in the same solid fully disordered, at high temperature, and isn't the crystal's.", "An elastically stable crystal can still have unstable vibrations.", "The remaining notes are on the crystal's structure and ground state.", "The gap in r²SCAN is typically 20 to 30% too narrow, by our tests."], "values": {"bulk_modulus_GPa": 62.5, "shear_modulus_GPa": 28.5, "young_modulus_GPa": 74.1, "poisson_ratio": 0.3, "elastically_stable": true, "elastic_constants_GPa": {"C11": 112, "C12": 30.1, "C13": 45.8, "C22": 98.5, "C23": 46.3, "C33": 112, "C44": 31.8, "C55": 31.0, "C66": 21.0, "C15": 1.8, "C25": 6.4, "C35": -10.2, "C46": 7.3}, "density_g_per_cm3": 5.2, "hydrostatic_bulk_modulus_GPa": 62.1, "bulk_modulus_bounds_GPa": [62.1, 62.9], "shear_modulus_bounds_GPa": [26.9, 30.0], "universal_anisotropy_index": 0.6, "bulk_over_shear_modulus": 2.19, "young_moduli_along_x_y_z_GPa": [90.4, 74.6, 74.3], "linear_compressibilities_along_x_y_z_per_TPa": [5.59, 6.65, 3.87], "longitudinal_sound_speed_km_per_s": 4.4, "transverse_sound_speed_km_per_s": 2.34, "mean_sound_speed_km_per_s": 2.61, "debye_temperature_K": 277, "minimum_lattice_thermal_conductivity_W_per_m_K": 0.64}, "structure": {"cell": {"a": 13.064, "b": 3.915, "c": 7.059, "beta": 98.6}, "sites": [["Cd", "2a", 0, 0, 0], ["Cd", "2a", 0.2383, 0, 0.7205], ["Be", "2a", 0.4878, 0, 0.471], ["Be", "2a", 0.7481, 0, 0.2425], ["Se", "2a", 0.2039, 0, 0.0798], ["Se", "2a", 0.4415, 0, 0.7605], ["Se", "2a", 0.6611, 0, 0.4945], ["Se", "2a", 0.9221, 0, 0.3238]], "relaxed_in": "r²SCAN", "starting_structure": "a calculated one from the Alexandria database"}, "ground_state": {"method": "r²SCAN", "program": "dft", "energy_above_hull_meV_per_atom": 55, "magnetic_order": "none"}, "run_times": {"this_property": ["r²SCAN relaxation in a fixed cell for the elastic constants, 9 runs (8 atoms, 108 k-points): from 8 s (3 steps) to 16 s (4 steps) on 16 vCPUs (AMD EPYC), summing to 1.9 min."]}}